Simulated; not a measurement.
{"formula": "Hf3Nb2B6", "space_group": "Cmmm", "property": "Bader charges", "method": {"name": "r²SCAN, with Bader's analysis of the density", "program": "our DFT code", "known_error": "In our tests on over 100 crystals, our DFT code's and VASP's mean charges of an element differed by 0.01 e in the median, and by about 0.3 e at most, in perchlorates, where our DFT code's match a calculation with all the electrons."}, "notes": ["Sites are numbered by element in the order of the structure's list, and are given only where an element's atoms differ by 0.05 e or more.", "A Bader charge is not an oxidation state: in a salt it's usually smaller, and in an alloy it also counts how the atoms share the space.", "Our own script averages the atoms' charges, and gives any maximum of the density on a bond between two like atoms of a non-metal or metalloid to those atoms.", "Electrons between the atoms, as in an electride, count as an atom's unless the density has a maximum there.", "The values leave out spin–orbit coupling."], "structure": {"cell": {"a": 3.167, "b": 23.418, "c": 3.415}, "sites": [["Hf", "2a", 0, 0, 0], ["Hf", "4j", 0, 0.1927, 0.5], ["Nb", "4i", 0, 0.3883, 0], ["B", "4i", 0, 0.2708, 0], ["B", "4j", 0, 0.0806, 0.5], ["B", "4j", 0, 0.4605, 0.5]], "relaxed_in": "r²SCAN", "starting_structure": "a calculated one, made by putting other elements into a structure from the Materials Project or the Crystallography Open Database and relaxing it with the learned potential PET-OMat"}, "values": {"mean_charges_e": {"Hf": 1.58, "Nb": 0.87, "B": -1.08}, "charges_of_unlike_sites_e": {"Hf1": 1.73, "Hf2": 1.51, "B1": -1.26, "B2": -1.09, "B3": -0.89}, "mean_basin_volumes_Å3": {"Hf": 12.2, "Nb": 14.4, "B": 10.2}}, "ground_state": {"method": "r²SCAN", "program": "our DFT code", "energy_above_hull_meV_per_atom": 9, "magnetic_order": "none"}, "run_times": {"this_property": ["Our DFT code, r²SCAN single point with Bader charges (11 atoms, 880 k-points): 14 s on 16 vCPUs (AMD EPYC)."]}}